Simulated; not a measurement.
{"subject": "Segregation of H as an interstitial to the coincidence interface of NiAl(110) with Ta-terminated WC-type TaN(0001)", "series": ["Guests as interstitials at the coincidence interface of NiAl(110) with Ta-terminated WC-type TaN(0001), in which the guest changes", "H as an interstitial at the interfaces of NiAl (CsCl type), in which the other material or the faces that meet changes"], "method": "Plane-wave PAW r²SCAN, at a cutoff of 510 eV, with no spin–orbit coupling, zero-point energy or entropy. The periodic cell has 296 sites and one guest for every 1.51 nm² of the interface, 11.8 Å from its images. Its size is fixed, and its second interface, whose atoms are held, is 12.5 Å away across the NiAl. The learned potential PET-MAD proposed forms at the interface from 66 starts. r²SCAN relaxed 15 of those forms, mostly the likeliest to be lowest. The perfect crystal, in a cell of 128 sites, was searched likewise. Throughout, the perfect crystal included, the guest is an added atom. It may prefer another sort of site, which isn't compared here. A guest beside a vacancy wasn't tried, and a large one may lie lower there. Nor was it tried on the sites of the TaN or inside that, where it may lie lower. Relaxations ran to 0.015 eV/Å, looser than the program's default, on 3 k-points with a Gaussian smearing of 0.25 eV. Each energy is a single point on 17 k-points, at a smearing of 0.15 eV, with a search for lower electronic states, extrapolated to no smearing. In those the program solves a few k-points and interpolates to the rest, which isn't its default, and the search's trials take a coarser mesh. The other cells' meshes are about as dense. The other methods are such single points on r²SCAN's lowest structures, scaled to their own volume of NiAl: PBEsol (480 eV, lengths × 0.9993) and RPBE (480 eV, lengths × 1.0186). Neighbours are an element's atoms up to 1.25 times as far as its nearest. A Bader charge is left out where the program warned that the basins are ill-defined. A segregation energy is a form's energy less that of the guest's lowest form in the perfect crystal, so a negative one means that the interface binds it. Whether the guest would dissolve or precipitate isn't tested.", "known_errors": "In our tests on 6 cases at interfaces, twice the area moved the lowest segregation energy by 0.04 eV on average (8% of the mean size, and at most 0.11 eV), and the change in the work of separation by 0.07 eV on average (8% of the mean size, and at most 0.18 eV). Harder searches on other potentials found a form over 0.05 eV lower, in the bulk or at the interface, in none of 20 random cases, and on the faces in 4 of 20. None of those tests had a compound wire or SiO2. An added guest in a conducting compound has many forms. ", "lab_check": "Too few measurements could be compared to pass or fail our segregation energies at interfaces. Against the only one, a loosely measured enthalpy at Al's interface with Al₂O₃, r²SCAN bound the guest too weakly, by 57% of the measured size.", "clean_interface": {"method": "r²SCAN", "surface_cells_of_wire_and_partner": [13, 20], "angle_between_their_shortest_lattice_vectors_deg": 16.1, "wire_strain_percent": 0, "partner_principal_strains_percent": [1.5, -0.6], "wire_thickness_A": 12.5, "partner_thickness_A": 11.0, "wire_atoms_in_a_full_layer": 26, "wire_atoms_added_at_the_interface": 0, "wires_outer_layers": [{"atoms": 26, "spacing_from_the_partners_first_layer_A": 2.31}], "pairs_across_the_interface": {"Al-N": {"shortest_A": 3.79}, "Al-Ta": {"shortest_A": 2.63, "within_3.49_A": {"pairs_per_nm2": 24.5, "mean_A": 2.92}}, "Ni-N": {"shortest_A": 3.62}, "Ni-Ta": {"shortest_A": 2.47, "within_3.53_A": {"pairs_per_nm2": 26.5, "mean_A": 2.9}}}, "work_of_separation_J_m2": 4.13, "work_of_parting_one_layer_within_the_wire_J_m2": 3.11, "found_by": "learned potentials' searches over translations and the number of the wire's formula units, with the lowest forms relaxed in r²SCAN. The orientation and termination were chosen, and the interface was kept sharp."}, "in_the_perfect_crystal": [{"form": "interstitial", "r²SCAN": {"nearest_site_of_the_clean_cell_A": 1.43, "guest_to_neighbours_A": {"Ni": [1.57, 1.57], "Al": [2.06, 2.06, 2.06, 2.06]}, "guest_Voronoi_volume_A3": 6.7, "largest_move_of_the_host_A": 0.14, "guest_Bader_charge_e": -0.65}}], "at_the_interface": [{"form": "interstitial, 0.3 Å from the plane, towards the TaN", "such_places_per_nm2": 0.66, "r²SCAN": {"nearest_site_of_the_clean_cell_A": 1.57, "guest_to_neighbours_A": {"Ni": [1.73], "Ta": [1.92, 1.92, 1.96]}, "guest_Voronoi_volume_A3": 9.2, "largest_move_of_the_host_A": 0.18, "segregation_energy_eV": -0.89}}, {"form": "interstitial, 0.3 Å from the plane, towards the TaN", "such_places_per_nm2": 0.66, "r²SCAN": {"nearest_site_of_the_clean_cell_A": 1.5, "guest_to_neighbours_A": {"Ni": [1.64], "Ta": [1.9, 1.91, 1.92]}, "guest_Voronoi_volume_A3": 9.2, "largest_move_of_the_host_A": 0.17, "segregation_energy_eV": -0.83}}, {"form": "interstitial, 0.4 Å from the plane, towards the TaN", "such_places_per_nm2": 0.66, "r²SCAN": {"nearest_site_of_the_clean_cell_A": 1.75, "guest_to_neighbours_A": {"Ni": [1.85], "Ta": [1.91, 1.91, 1.95], "Al": [2.37]}, "guest_Voronoi_volume_A3": 8.6, "largest_move_of_the_host_A": 0.1, "segregation_energy_eV": -0.82}}, {"form": "interstitial, 0.5 Å from the plane, towards the TaN", "such_places_per_nm2": 0.66, "r²SCAN": {"nearest_site_of_the_clean_cell_A": 1.84, "guest_to_neighbours_A": {"Ta": [1.89, 1.89, 1.92], "Al": [2.11], "Ni": [2.38, 2.66]}, "guest_Voronoi_volume_A3": 9.0, "largest_move_of_the_host_A": 0.12, "segregation_energy_eV": -0.82}}, {"form": "interstitial, 0.3 Å from the plane, towards the TaN", "such_places_per_nm2": 0.66, "r²SCAN": {"nearest_site_of_the_clean_cell_A": 1.88, "guest_to_neighbours_A": {"Ta": [1.9, 1.92, 1.96], "Ni": [2.04], "Al": [2.11, 2.44]}, "guest_Voronoi_volume_A3": 8.7, "largest_move_of_the_host_A": 0.07, "segregation_energy_eV": -0.8}}, {"form": "interstitial, 0.3 Å from the plane, towards the TaN", "such_places_per_nm2": 0.66, "r²SCAN": {"nearest_site_of_the_clean_cell_A": 1.78, "guest_to_neighbours_A": {"Ni": [1.87], "Ta": [1.9, 1.92, 1.99], "Al": [2.46, 2.76]}, "guest_Voronoi_volume_A3": 9.0, "largest_move_of_the_host_A": 0.13, "guest_Bader_charge_e": -0.62, "segregation_energy_eV": -0.78}}], "lowest_form": {"segregation_energy_eV": {"r²SCAN": -0.89, "PBEsol": -0.83, "RPBE": -0.85}, "agreement": "The methods agree on the sign. In r²SCAN, PBEsol and RPBE the interface binds the guest. They span 0.06 eV, or 7% of the largest."}, "cohesion": {"method": "The cell is parted between its two materials by 13 Å of vacuum, with a dipole correction, and relaxed. The change in the work of separation is the guest's energy on the faces less that in its lowest form at the interface (Rice and Wang's measure), so a positive one strengthens it and a negative one embrittles it. This is ideal brittle parting, with no plasticity, and it matters only as far as the guest gathers there. r²SCAN relaxed 5 of the potential's forms on the faces. The two materials stay joined at the cell's second interface.", "lab_check": "This sort missed its lab check, of the sign of a guest's effect on adhesion. With the guest in the lowest form that counted on either face, r²SCAN (in some cases r²SCAN+rVV10) had the right sign in 12 of 13 cases where it lowers a measured adhesion, and in 6 of 11 where it raises one (3 of 11 before we found values on oxides' faces unsound, and stopped counting them). With the guest kept on the wire's face those were 9 of 13 and 9 of 11. Most of the measurements are loose, and a bare face can be far more reactive than a real one.", "doubts": ["Some of these results are doubtful; see the notes after them."], "with_the_guest_on_the_face_of_the_wire": {"form": "added, 0.8 Å beyond the outermost plane of the face of NiAl", "r²SCAN": {"guest_to_neighbours_A": {"Ni": [1.68, 1.68], "Al": [1.99]}, "largest_move_of_the_host_A": 0.1, "guest_Bader_charge_e": -0.46, "change_in_work_function_eV": -0.03, "segregation_energy_eV": -1.2}, "change_in_work_of_separation_eV_per_guest": {"r²SCAN": -0.31, "PBEsol": -0.27, "RPBE": -0.22}, "at_this_coverage": {"r²SCAN": {"J_m2": -0.03, "percent_of_the_clean_work": -0.8}}, "agreement": "The methods agree on the sign. In r²SCAN, PBEsol and RPBE it lowers the work of this parting, which isn't the easiest. They span 0.09 eV, or 29% of the largest."}, "with_the_guest_on_the_face_of_the_other_material": {"form": "added, 1.0 Å beyond the outermost plane of the face of TaN", "r²SCAN": {"guest_to_neighbours_A": {"Ta": [1.99, 1.99, 2.0]}, "largest_move_of_the_host_A": 0.02, "guest_Bader_charge_e": -0.68, "change_in_work_function_eV": -0.01, "segregation_energy_eV": -2.24}, "change_in_work_of_separation_eV_per_guest": {"r²SCAN": -1.35, "PBEsol": -1.21, "RPBE": -1.23}, "at_this_coverage": {"r²SCAN": {"J_m2": -0.14, "percent_of_the_clean_work": -3.5}}, "agreement": "The methods agree on the sign. In r²SCAN, PBEsol and RPBE it lowers the work of separation of the interface. They span 0.14 eV, or 10% of the largest."}, "notes_on_the_results": {"doubts": ["In r²SCAN, on the faces, the cell without the guest is magnetic, which may be an artefact.", "The clean NiAl parts more easily within itself, so this isn't where the joint would break, and its own atoms may also gain by staying on the other face."]}}, "structure": {"about": "The lowest form at the interface, relaxed in r²SCAN, in Å, from the guest outwards. The interface is normal to z.", "cell": [[-8.591, 8.099, 0.0], [-5.727, -12.149, 0.0], [-0.058, 0.435, 23.472]], "atoms": "H 0.00 0.00 0.00; Ni -0.19 -0.61 -1.61; Ta 0.55 -1.64 0.82; Ta -1.68 0.34 0.87; Ta 1.31 1.24 0.77; Al 1.35 1.26 -1.88; Al -1.52 1.58 -1.50; Ni 2.26 -0.85 -1.35; N -0.43 1.61 2.25; N -1.14 -1.24 2.29; N 1.76 -0.42 2.26; Ni -2.74 -0.64 -1.49; Ta -0.97 3.20 0.80; Al -1.37 -2.76 -1.60; Ta -2.42 -2.44 0.83; Al 1.22 -3.01 -1.51; Ni 0.33 3.35 -1.34; Ta 3.48 -0.81 0.82; Ni -0.17 1.27 -3.65; Al 1.28 -0.80 -3.62; Al -1.53 -0.75 -3.60; Ta -1.61 0.40 3.71; Ta 0.54 -1.62 3.70; Ta 1.25 1.21 3.68; N 1.02 -3.24 2.28; N -3.29 0.79 2.29; N 2.45 2.43 2.28; Ni 2.86 3.00 -1.35; Al 4.15 0.84 -1.47; Ta -0.18 -4.41 0.76; Ta -3.76 2.43 0.84; Ta 1.98 4.03 0.82; Ta -4.47 -0.47 0.82; Ta 2.69 -3.62 0.84; Ni -0.10 -2.83 -3.63; Ta 4.15 2.08 0.89; Ni -2.96 1.29 -3.49; Ni 2.83 1.21 -3.68; Al -4.45 1.17 -1.49; Ni -3.16 3.43 -1.42; N 0.29 4.43 2.27; Ta -0.90 3.23 3.70; Ta -2.33 -2.44 3.70; N -1.86 -4.07 2.26; N -2.58 3.63 2.29; Al 3.99 -2.69 -1.47; Al 1.39 3.30 -3.58; Al -1.52 3.32 -3.51; N -4.02 -2.05 2.30; Ta 3.40 -0.81 3.71; N 3.90 -2.43 2.30; Al -4.24 -2.54 -1.51; N 4.60 0.42 2.32; Ni 2.65 -2.87 -3.53; Ni -0.20 -5.08 -1.62; Ni -2.92 -2.75 -3.59; N -0.41 1.62 5.14; N -1.13 -1.22 5.14; N 1.73 -0.41 5.14; Al 4.12 -0.87 -3.51; Al -1.42 5.12 -1.49; Ni -2.91 -4.56 -1.58; Al -4.41 -0.74 -3.49; Ni -0.11 -0.76 -5.64; Ta -0.18 -4.46 3.69; Ta -3.76 2.42 3.72; Ta 1.97 4.05 3.70; Ni 2.65 -5.00 -1.40; Ta -4.48 -0.41 3.72; Al 1.38 5.46 -1.52; Ta 2.69 -3.64 3.72; Ta 4.12 2.03 3.73; Al 1.33 1.24 -5.63; Al -1.58 1.25 -5.59; Ta -0.21 6.05 0.83; Ta -3.05 5.27 0.84; N 1.02 -3.24 5.14; N -3.29 0.80 5.16; Ni -5.97 -0.75 -1.36; Ta -3.07 -5.32 0.77; N 2.44 2.43 5.14; Al 1.27 -4.91 -3.56; Al -1.56 -4.82 -3.63; Ta -5.28 -3.26 0.85; Ni 2.74 -0.79 -5.61; Al 4.16 3.22 -3.53; Ni 5.39 3.07 -1.37; Ni -2.99 -0.80 -5.56; Ni -0.02 5.31 -3.53; Al 1.31 -2.82 -5.63; Ni -0.11 3.25 -5.56; Al -1.53 -2.81 -5.63; N 0.33 -6.06 2.27; Al -4.48 3.24 -3.47; N 3.17 5.25 2.27; N -6.13 0.00 2.29; N 3.17 -5.25 2.30; N 5.33 3.25 2.31; Ni 5.56 1.14 -3.47; Ta -1.61 0.41 6.57; Ta 0.54 -1.62 6.58; N -1.85 -4.06 5.13; Ta 1.26 1.22 6.57; N -2.56 3.64 5.16; N 0.30 4.45 5.15; Ta 2.03 -6.46 0.83; N -4.00 -2.03 5.16; N 3.88 -2.44 5.16; N 4.60 0.40 5.16; Ni -3.01 5.27 -3.45; Ni 2.74 5.33 -3.66; Ni 2.77 3.25 -5.62; Ni -3.02 3.27 -5.49; Ta -0.18 6.06 3.71; N -1.85 6.47 2.30; Ta -3.04 -5.27 3.69; Ta -3.04 5.26 3.72; Al 4.21 1.22 -5.63; Ta -5.19 -3.25 3.72; Al -4.44 1.23 -5.52; Al -1.76 -6.90 -1.63; Al 1.04 -7.08 -1.57; Ni -5.82 -2.79 -3.49; Ta -0.83 -7.29 0.82; Ta -2.32 -2.43 6.58; Ta -0.89 3.24 6.59; Ni -0.12 -4.85 -5.65; Al 4.15 -2.83 -5.52; Ta 3.40 -0.82 6.59; Ni 0.03 7.45 -1.40; Al -4.42 -2.80 -5.55; N 1.00 7.27 2.27; Ta 1.97 -6.48 3.71; Ni -0.14 1.24 -7.64; Ni -2.80 7.09 -1.44; Al -1.55 5.28 -5.50; Ni -0.22 -6.89 -3.64; Al -1.53 -0.82 -7.60; Al 1.31 5.29 -5.61; Al 1.32 -0.80 -7.67; Ni 2.71 -4.86 -5.56; Ni 5.60 -0.83 -5.51; Ta -0.18 -4.46 6.58; N 0.30 -6.08 5.14; Ta -3.76 2.42 6.61; Ni -2.98 -4.81 -5.63; Ta 1.97 4.05 6.59; Ta -4.47 -0.41 6.62; N 3.17 5.26 5.14; Ta 2.68 -3.65 6.60; N -6.14 0.00 5.16; N 3.16 -5.27 5.16; Ta 4.12 2.02 6.60; N 5.31 3.24 5.16; Ni -5.88 -0.80 -5.49; N -1.13 -1.20 7.98; N -0.40 1.63 7.99; N 1.72 -0.39 7.99; Ni 2.67 -6.90 -3.50; Ni -0.10 -2.84 -7.67; Al -1.50 7.29 -3.48; Ta -0.89 -7.28 3.70; Ni -3.00 1.19 -7.57; Ni 2.75 1.23 -7.69; Al 1.35 7.38 -3.55; Al -1.59 3.25 -7.52; Al 1.30 3.24 -7.61; N -1.85 6.47 5.17; Ta -2.35 8.11 0.85; Ni 5.58 3.28 -5.55; Ni 2.76 -2.82 -7.60; Ni -3.00 -2.83 -7.60; N 1.01 -3.24 8.01; Al 4.18 -0.78 -7.60; N -3.28 0.81 8.02; N 2.46 2.43 8.01; Al -4.43 -0.81 -7.54; Ta -3.04 -5.26 6.58; Al 1.29 -6.88 -5.59; N 1.02 7.28 5.15; Ta -0.18 6.07 6.61; Ta -3.04 5.25 6.62; Ta -5.19 -3.25 6.60; Al -1.57 -6.86 -5.66; N -1.84 -4.05 7.99; Al 1.33 -4.85 -7.65; N -2.55 3.63 8.03; Ni -0.12 7.32 -5.55; N 0.33 4.47 8.03; N -3.97 -2.03 8.04; Ni -0.14 5.26 -7.55; Al -1.56 -4.85 -7.67; Ta -2.33 8.10 3.73; N 4.57 0.39 8.01; N 3.87 -2.45 8.04; Al 4.18 3.25 -7.66; Al -4.42 3.25 -7.54; Ta 1.25 -9.30 0.84; Ta 1.97 -6.49 6.60; Ni 5.62 1.22 -7.62; Ta -1.59 0.46 9.41; Al -1.53 9.32 -1.48; Ta 0.51 -1.61 9.46; Ta 1.25 1.23 9.46; N -1.15 9.32 2.31; Ni 2.73 5.25 -7.65; Ni -3.00 5.29 -7.52; Al 1.24 -8.95 -3.49; Ni -0.16 -0.90 -9.72; Al 1.25 1.17 -9.69; Al -1.59 1.16 -9.65; Ta -0.89 -7.29 6.59; Ni -5.88 -2.82 -7.55; Ni -2.95 -0.86 -9.53; Ta -2.25 -2.43 9.48; Ta -0.82 3.25 9.47; Ta 3.31 -0.83 9.46; N 0.28 -6.08 8.01; Ni -0.24 3.20 -9.55; N 3.17 5.28 8.00; Ta 1.26 -9.31 3.72; Ni 2.79 -0.77 -9.69; N 3.15 -5.29 8.04; N -6.16 -0.01 8.04; N 5.31 3.22 8.02; Al 1.38 -2.84 -9.69; Al -1.60 -2.91 -9.67; Ni -0.13 -6.84 -7.68; Ta -0.21 -4.45 9.46; Ta -3.75 2.41 9.49; N -1.85 6.46 8.05; Ta 2.04 4.06 9.47; Ta 2.65 -3.67 9.48; Ni -3.00 3.28 -9.52; Ta 4.12 1.97 9.49; Ta -4.46 -0.41 9.54; Ni 2.69 3.22 -9.68; Al 1.30 7.29 -7.58; Ni 2.75 -6.88 -7.59; Al -1.56 7.30 -7.53; Al -4.37 1.24 -9.59; Al 4.21 1.29 -9.69; Ta -2.33 8.08 6.61; N -1.13 9.30 5.16; Al 4.21 -2.76 -9.61; Ni -0.12 -4.87 -9.72; N 1.02 7.29 8.02; Al -1.58 9.32 -5.51; Al -4.48 -2.86 -9.59; Al 1.26 5.20 -9.64; Al -1.59 5.28 -9.55; Ni 2.85 -4.82 -9.63; Ni 5.66 -0.75 -9.57; Ni -5.91 -0.78 -9.48; Ta -3.04 -5.24 9.45; Ni -3.08 -4.90 -9.65; Ta -5.17 -3.23 9.48; Ta -3.05 5.21 9.53; Ta -0.17 6.12 9.53; Ta 1.25 -9.32 6.60; Ta 1.89 -6.51 9.49; Al 1.27 -8.88 -7.55; Ni -0.40 1.46 11.67; Al 1.35 -0.81 -11.69; Al -1.60 -1.22 -11.71; Al 1.37 -6.82 -9.66; Ta -0.89 -7.30 9.46; Ni -0.12 7.26 -9.54; Al -1.60 -6.88 -9.71; Al 1.04 3.04 -11.62; Ni 2.59 1.71 11.66; Ni -2.94 1.33 11.67; Ni 0.08 -3.05 -11.73; Al -1.77 3.17 -11.57; Al -4.47 -0.80 -11.31; Ni 2.84 -2.25 11.71; N -1.13 9.29 8.01; Ni -3.56 -2.45 11.62; Al 4.37 -0.52 -11.66; Ni -0.24 5.03 -11.55; Ta -2.41 8.09 9.48; Al -1.72 -4.72 -11.70; Al 1.47 -5.01 -11.69; Al 4.14 3.20 -11.69; Al -4.33 3.44 -11.65; Ni -5.44 1.78 11.64; Ni -0.07 -8.83 -9.69; Ni 5.84 1.41 -11.72; Ni -2.94 5.55 -11.59; Ni 2.60 5.54 11.69; Ni -0.33 -6.27 11.72; Ni -6.03 -2.20 11.73; Ta 1.24 -9.39 9.44; Al -1.53 9.36 -9.61; Al 1.22 7.09 -11.66; Al -1.38 7.34 -11.55; Al 1.36 -8.55 -11.68"}, "run_times": ["relaxations with the learned potential PET-MAD, which propose the guest's sites, 3 runs (128 to 296 atoms): 160 to 790 s each on 16 vCPUs (AMD EPYC).", "r²SCAN relaxation, 2 runs (128 to 129 atoms): 128 to 166 s each on 8 vCPUs (AMD EPYC).", "r²SCAN single point, with a search for lower electronic states, in the DFT code, 12 runs (128 to 297 atoms): 36 to 715 s each on one H200.", "r²SCAN single point, with a search for lower electronic states, in the DFT code (129 atoms): 39 s on one H100.", "PBEsol stresses of the perfect crystal, for its lattice, in the DFT code (2 atoms): 5 s on 16 vCPUs (AMD EPYC).", "PBEsol single point, with a search for lower electronic states, in the DFT code, 7 runs (128 to 297 atoms): 19 to 103 s each on one H200.", "RPBE stresses of the perfect crystal, for its lattice, in the DFT code (2 atoms): 7 s on 16 vCPUs (AMD EPYC).", "RPBE single point, with a search for lower electronic states, in the DFT code, 2 runs (128 to 129 atoms): 23 to 24 s each on one H100.", "r²SCAN relaxation, 10 runs (296 to 297 atoms): 780 to 1,600 s each on 16 vCPUs (AMD EPYC, Intel Xeon).", "r²SCAN relaxation, 14 runs (296 to 297 atoms): 22 to 39 s each on one H200.", "RPBE single point, with a search for lower electronic states, in the DFT code, 5 runs (296 to 297 atoms): 45 to 238 s each on one H200."]}